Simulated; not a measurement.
{"formula": "Rb2TlNbS4", "space_group": "I-4", "property": "relaxed structure and formation energy", "method": {"name": "r²SCAN+rVV10", "program": "our DFT code"}, "notes": ["A learned potential took the relaxation's first steps, and DFT finished it. No distortion of lower symmetry was looked for, except any that an order of spins or orbitals brings, so the crystal may be unstable against one.", "The values with spin–orbit coupling rest on a further run, with no atom moved. All the others leave it out. In our tests on six compounds, our DFT code and VASP differed by 0.01 eV per atom on average in the coupling's effect on the formation energy.", "The hull is built from a list of measured and predicted phases of these elements, in the same method. Most of those were relaxed by a learned potential and then loosely by DFT, which in a few left the potential's cell as it was.", "In our tests the cohesive energies of 22 transition metals missed by 0.4 eV per atom on average, and a compound carries its elements' errors in proportion.", "Without spin–orbit coupling, which lowers free atoms of Tl, Pb, Bi and Po, the cohesive energy is too high.", "A label such as Rb1 counts that element's sites, in the structure's order.", "The formation energy is relative to bcc Rb, hcp Tl, bcc Nb and orthorhombic S₈.", "Our list of phases has no other structure of this formula, so none was compared.", "The gap in r²SCAN+rVV10 is typically 20 to 30% too narrow, by our tests."], "values": {"formation_energy_eV_per_atom": -1.15, "energy_above_hull_meV_per_atom": 88, "cohesive_energy_eV_per_atom": 4.04, "band_gap_eV": 1.75, "gap_is_direct": false, "least_direct_gap_eV": 1.99, "density_g_per_cm3": 3.72, "volume_Å3_per_atom": 33.25, "magnetic_order": "none", "formation_energy_with_spin_orbit_eV_per_atom": -1.133, "band_gap_with_spin_orbit_eV": 1.71, "least_direct_gap_with_spin_orbit_eV": 1.92, "dimensions_of_bonding": 3, "is_polar": false, "nearest_neighbours_Å": {"Nb–S": 2.28, "Tl–S": 3.0, "Rb–S": 3.19}, "neighbours": {"Rb1": "4 S at 3.19 Å [RbS₄, with angles of 94 and 151°]", "Rb2": "8 S (4 at 3.44 and 4 at 3.98 Å) [RbS₈ triangular dodecahedron]", "Tl": "4 S at 3.00 Å [TlS₄, with angles of 94 and 149°]", "Nb": "4 S at 2.28 Å [NbS₄ tetrahedron]", "S": "1 Nb at 2.28 Å, 1 Tl at 3.00 Å and 3 Rb (1 at 3.19, 1 at 3.44 and 1 at 3.98 Å)"}, "lowest_mixture_of_other_formulas": [{"formula": "Rb3NbS4", "space_group": "Pnma", "share_of_atoms": 0.667, "formation_energy_eV_per_atom": -1.472, "structure_is_from": "the Materials Project"}, {"formula": "Tl3NbS4", "space_group": "I-43m", "share_of_atoms": 0.333, "formation_energy_eV_per_atom": -0.772, "structure_is_from": "the Materials Project"}], "energy_above_that_mixture_meV_per_atom": 88}, "structure": {"cell": {"a": 8.019, "c": 8.273}, "sites": [["Rb", "2a", 0, 0, 0], ["Rb", "2c", 0, 0.5, 0.25], ["Tl", "2b", 0, 0, 0.5], ["Nb", "2d", 0, 0.5, 0.75], ["S", "8g", 0.158, 0.3237, 0.5965]], "relaxed_in": "r²SCAN+rVV10", "before_relaxation": {"source": "a calculated one from the Alexandria database", "space_group": "I-4", "cell": {"a": 8.151, "c": 8.552}, "sites": [["Rb", "2a", 0, 0, 0], ["Rb", "2c", 0, 0.5, 0.25], ["Tl", "2b", 0, 0, 0.5], ["Nb", "2d", 0, 0.5, 0.75], ["S", "8g", 0.1546, 0.3261, 0.5977]]}}, "notes_on_the_results": {"notes": ["Through its 4 S, Tl shares corners with 4 Nb. Through its 4 S, Nb shares corners with 4 Tl. That count leaves out Rb.", "No moments survive from a start with parallel spins.", "The band gap is indirect, from Γ to the zone-boundary point k = (0, 0, 1). The least direct gap lies at a point near k = (0, 0, 0.37). Here k is in the reciprocal axes of the conventional cell."], "on_the_method": {"known_error": "On compounds with a large volume per atom in our tests, it missed measured formation enthalpies by 0.06 eV per atom and volumes by 1.7% on average. Its competing phases and elements may have used any of our builds. Put on one zero, their energies agreed within 0.13 meV per atom in nine of ten, but about one magnetic run in fifty ended in another state."}}, "run_times": {"relaxation_and_ground_state": ["The learned potential PET-MAD, first guess at the structure, which DFT may not use (8 atoms): 17 s on 4 vCPUs (AMD EPYC).", "Our DFT code, r²SCAN+rVV10 single point, 2 runs (8 atoms): 3 s (3×3×3 k-mesh) and 10 s (32 k-points, spin-polarised) on 4 vCPUs (AMD EPYC).", "Our DFT code, r²SCAN+rVV10 relaxation (8 atoms, 32 k-points, 6 steps): 9 s on 4 vCPUs (AMD EPYC).", "Our DFT code, r²SCAN+rVV10 relaxation (8 atoms, 192 k-points, 2 steps): 12 s on 16 vCPUs (Intel Xeon).", "Our DFT code, r²SCAN+rVV10 single point with band energies, 2 runs (8 atoms, 32 k-points): 4 s (bands at 12 k-points) and 7 s (bands at 44 k-points) on 4 vCPUs (AMD EPYC).", "Our DFT code, r²SCAN+rVV10+SOC single point with band energies (8 atoms, 3×3×3 k-mesh, bands at 11 k-points): 4 s on 16 vCPUs (AMD EPYC).", "Together these used 7.6 vCPU-minutes."]}}